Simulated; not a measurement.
{"formula": "Ti4CoC2", "space_group": "Cmcm", "property": "electric field gradients and quadrupole couplings", "method": {"name": "r²SCAN", "program": "dft", "known_error": "In our tests on 74 crystals, none a known magnet or with a U, 83 quadrupole couplings lay typically 10% from the measured ones, but small ones can be far off, and in four salts with nearly degenerate d orbitals Fe's Mössbauer splittings were mostly 1.6 to 3 times too large."}, "notes": ["The gradients are for atoms at rest. Vzz is the tensor's principal value of largest size. A coupling is the size of eQVzz/h, for the isotope's tabulated quadrupole moment Q (Stone, IAEA, INDC(NDS)-0833, 2021). A site's number counts its element's sites in the structure's order.", "The gradients are those of the magnetic state, whose order, uneven filling of the orbitals or slight distortion can give a site a gradient or an asymmetry that the structure's symmetry forbids. Where it makes a site's atoms differ, the largest is given. An NQR line leaves out the hyperfine field of that order, which would split it.", "The remaining notes are on the crystal's structure and ground state.", "r²SCAN puts the magnetic metals Cr, Fe and Co too low in energy beside many of their compounds, so one that has been made can seem unstable, most of all where that element is among its competing phases.", "r²SCAN can give a metal moments that are too large, or that the real one lacks, and can choose the wrong order."], "caution": "Some of these results are doubtful; see the notes after them.", "values": {"sites": {"Ti1": {"Vzz_1e21_V_per_m2": 7.24, "asymmetry": 0.07, "isotope": "49Ti", "quadrupole_coupling_size_MHz": 43.2, "highest_NQR_line_MHz": 9.26}, "Ti2": {"Vzz_1e21_V_per_m2": -4.89, "asymmetry": 0.01, "isotope": "49Ti", "quadrupole_coupling_size_MHz": 29.2, "highest_NQR_line_MHz": 6.26}, "Ti3": {"Vzz_1e21_V_per_m2": 1.86, "asymmetry": 0.1, "isotope": "49Ti", "quadrupole_coupling_size_MHz": 11.1, "highest_NQR_line_MHz": 2.38}, "Co": {"Vzz_1e21_V_per_m2": -7.79, "asymmetry": 0.45, "Vzz_axis": "along c", "isotope": "59Co", "quadrupole_coupling_size_MHz": 79.1, "highest_NQR_line_MHz": 16.6}, "C": {"Vzz_1e21_V_per_m2": -0.27, "asymmetry": 0.77}}}, "structure": {"cell": {"a": 3.055, "b": 10.223, "c": 11.004}, "sites": [["Ti", "4a", 0, 0, 0], ["Ti", "4c", 0, 0.4372, 0.25], ["Ti", "8f", 0, 0.269, 0.6088], ["Co", "4c", 0, 0.114, 0.25], ["C", "8f", 0, 0.3656, 0.0613]], "relaxed_in": "r²SCAN", "starting_structure": "a calculated one from the Alexandria database"}, "ground_state": {"method": "r²SCAN", "program": "dft", "energy_above_hull_meV_per_atom": 94, "magnetic_order": "antiferromagnetic"}, "notes_on_the_results": {"notes": ["By Löwdin's projections, Co's d orbitals hold 7.88 electrons, and dxy + dx²−y² − (dxz + dyz)/2 − dz² is −0.08, with z along the axis of Vzz. These counts move charge from anions to cations, so they compare only between sites with like neighbours, and to about 0.03 electron. A positive imbalance makes Vzz more positive, but uneven p orbitals, which aren't counted, often outweigh it.", "At Ti1, Ti2, Ti3 and C, a coarser mesh of k-points may change the gradient by up to a quarter, or by 0.04 × 10²¹ V/m² where it is small."]}, "run_times": {"this_property": ["r²SCAN single point with electric field gradients, 2 runs (28 atoms, spin-polarised): 2.4 min (162 k-points) and 4.4 min (312 k-points) on 16 vCPUs (Intel Xeon).", "r²SCAN single point (28 atoms, 288 k-points, spin-polarised): 3.2 min on 16 vCPUs (Intel Xeon).", "Together these used 2.7 vCPU-hours."]}}